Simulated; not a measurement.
{"material": "amorphous InTaO₄ on GaN", "family": "amorphous insulators on GaN and silicon carbide", "design": {"channel": "GaN", "host": "In", "guest": "Ta", "share": 0.5, "nitrogen": 0}, "what": "one periodic stack of amorphous InTaO₄ and GaN(0001), with two interfaces", "formula": "Ga120In18Ta18H18N120O81", "method": "Quenched from the melt with the learned potential PET-MAD, and partly relaxed in r²SCAN with the channel's inner planes held. The barriers use this stack's line-up, HSE06 edges for the channel, and dielectric-dependent PBE0 edges for the vibrating glass. The channel is two mirrored halves, whose backs are capped with hydrogen and face each other across a gap.", "check_against_measurements": {"summary": "Barriers for holes were compared with 18 photoemission values from three groups, mostly of simple oxides on GaN. A change of insulator within one group's values was 0.63 eV off, against 1.03 eV for predicting no change, but among the metal oxides alone it was hardly better than predicting no change. Barriers for electrons failed the same check (1.6 eV off, no better than no change), and oxynitrides, the interface's own dipole and the other properties are unchecked.", "properties": {"barrier for holes": {"bar": "missed, with an error in a change of 0.63 eV, where 0.5 was allowed and predicting no change gives 1.03", "least_change_taken_as_resolved": "0.65 eV"}}, "failed": {"barrier for electrons": "an error in a change of 1.63 eV, against a bar of 0.50 and 1.60 for predicting no change"}}, "known_limit": "Against 12 measured cases on GaN and SiC, ten of this method's conduction edges were within about 0.8 eV, as often high as low. MgO's was about 3 eV too low, and that of an oxide of Al and Ti 1.5 eV too high. So a change in the barrier for electrons between insulators was no better than predicting none.", "caveats": ["By our own rule, a cell is partly crystallised if its cations' strongest Bragg peak is over half a perfect crystal's. Glassy ones have 0.15 to 0.4 of it, and some lie between.", "The hybrid's gaps of these glasses can miss those of real films by about 2 eV either way. Silica's is 9.9 eV against a measured 8.9 (Afanas'ev and Stesmans, 2000), and MgO's barriers on GaN are 2.3 eV for holes and 0.1 for electrons, against a measured 1.2 and 2.8 (Supardan and colleagues, 2019)."], "against_photoemission": "This very pair wasn't compared. In the check's Ta₂O₅ on GaN, the insulator's conduction edge over the channel's valence edge is 0.78 eV above one group's measured value, and the barrier for holes is 0.44 eV above one group's measured value. This design may miss by another amount.", "quench_ps": 14.1, "partly_crystallised": false, "strongest_bragg_peak_of_the_cations": 0.314, "barriers_ev": {"electrons": 0.61, "holes": 0.949}, "r2scan_gap_at_one_k_point_ev": 2.188, "largest_force_left_ev_angstrom": 0.091, "structure_from_learned_potential": {"lattice_angstrom": [[9.567, 5.524, 0.0], [-9.567, 5.524, 0.0], [0.0, 0.0, 46.564]], "sites_fractional": [["Ga", 0.9998, 0.4975, 0.6026], ["Ga", 0.1617, 0.8285, 0.6043], ["Ga", 0.9967, 0.9956, 0.6008], ["Ga", 0.165, 0.3314, 0.6012], ["Ga", 0.3293, 0.6652, 0.6029], ["Ga", 0.3328, 0.1649, 0.6011], ["Ga", 0.4979, 0.4961, 0.6017], ["Ga", 0.6652, 0.8313, 0.6014], ["Ga", 0.4983, 0.9969, 0.6012], ["Ga", 0.6673, 0.3329, 0.6013], ["Ga", 0.8303, 0.6648, 0.604], ["Ga", 0.8323, 0.1658, 0.601], ["N", 0.1646, 0.6648, 0.589], ["N", 0.3293, 0.9958, 0.5894], ["N", 0.1652, 0.1641, 0.5882], ["N", 0.3309, 0.4988, 0.5889], ["N", 0.4966, 0.8298, 0.5884], ["N", 0.4994, 0.3309, 0.5882], ["N", 0.6632, 0.6636, 0.5884], ["N", 0.8316, 0.9987, 0.5883], ["N", 0.6656, 0.1649, 0.5878], ["N", 0.8346, 0.4992, 0.5891], ["N", 0.9982, 0.8303, 0.5887], ["N", 0.9989, 0.3313, 0.588], ["Ga", 0.1665, 0.6667, 0.5472], ["Ga", 0.3322, 0.9987, 0.5471], ["Ga", 0.1664, 0.1664, 0.5464], ["Ga", 0.3332, 0.5003, 0.5469], ["Ga", 0.4994, 0.8325, 0.5467], ["Ga", 0.5001, 0.3333, 0.5464], ["Ga", 0.6668, 0.6662, 0.5469], ["Ga", 0.8331, 0.9998, 0.5464], ["Ga", 0.6666, 0.1666, 0.5464], ["Ga", 0.834, 0.5005, 0.5472], ["Ga", 0.9999, 0.8322, 0.5471], ["Ga", 0.9999, 0.3334, 0.5465], ["N", 0.0, 0.5, 0.533], ["N", 0.1667, 0.8333, 0.533], ["N", 0.0, 0.0, 0.533], ["N", 0.1667, 0.3333, 0.533], ["N", 0.3333, 0.6667, 0.533], ["N", 0.3333, 0.1667, 0.533], ["N", 0.5, 0.5, 0.533], ["N", 0.6667, 0.8333, 0.533], ["N", 0.5, 0.0, 0.533], ["N", 0.6667, 0.3333, 0.533], ["N", 0.8333, 0.6667, 0.533], ["N", 0.8333, 0.1667, 0.533], ["Ga", 0.0, 0.5, 0.491], ["Ga", 0.1667, 0.8333, 0.491], ["Ga", 0.0, 0.0, 0.491], ["Ga", 0.1667, 0.3333, 0.491], ["Ga", 0.3333, 0.6667, 0.491], ["Ga", 0.3333, 0.1667, 0.491], ["Ga", 0.5, 0.5, 0.491], ["Ga", 0.6667, 0.8333, 0.491], ["Ga", 0.5, 0.0, 0.491], ["Ga", 0.6667, 0.3333, 0.491], ["Ga", 0.8333, 0.6667, 0.491], ["Ga", 0.8333, 0.1667, 0.491], ["N", 0.1667, 0.6667, 0.4773], ["N", 0.3333, 1.0, 0.4773], ["N", 0.1667, 0.1667, 0.4773], ["N", 0.3333, 0.5, 0.4773], ["N", 0.5, 0.8333, 0.4773], ["N", 0.5, 0.3333, 0.4773], ["N", 0.6667, 0.6667, 0.4773], ["N", 0.8333, 1.0, 0.4773], ["N", 0.6667, 0.1667, 0.4773], ["N", 0.8333, 0.5, 0.4773], ["N", 0.0, 0.8333, 0.4773], ["N", 1.0, 0.3333, 0.4773], ["Ga", 0.1667, 0.6667, 0.4352], ["Ga", 0.3333, 1.0, 0.4352], ["Ga", 0.1667, 0.1667, 0.4352], ["Ga", 0.3333, 0.5, 0.4352], ["Ga", 0.5, 0.8333, 0.4352], ["Ga", 0.5, 0.3333, 0.4352], ["Ga", 0.6667, 0.6667, 0.4352], ["Ga", 0.8333, 1.0, 0.4352], ["Ga", 0.6667, 0.1667, 0.4352], ["Ga", 0.8333, 0.5, 0.4352], ["Ga", 0.0, 0.8333, 0.4352], ["Ga", 1.0, 0.3333, 0.4352], ["N", 0.0, 0.5, 0.4215], ["N", 0.1667, 0.8333, 0.4215], ["N", 0.0, 0.0, 0.4215], ["N", 0.1667, 0.3333, 0.4215], ["N", 0.3333, 0.6667, 0.4215], ["N", 0.3333, 0.1667, 0.4215], ["N", 0.5, 0.5, 0.4215], ["N", 0.6667, 0.8333, 0.4215], ["N", 0.5, 0.0, 0.4215], ["N", 0.6667, 0.3333, 0.4215], ["N", 0.8333, 0.6667, 0.4215], ["N", 0.8333, 0.1667, 0.4215], ["Ga", 0.0, 0.5, 0.3795], ["Ga", 0.1667, 0.8333, 0.3795], ["Ga", 0.0, 0.0, 0.3795], ["Ga", 0.1667, 0.3333, 0.3795], ["Ga", 0.3333, 0.6667, 0.3795], ["Ga", 0.3333, 0.1667, 0.3795], ["Ga", 0.5, 0.5, 0.3795], ["Ga", 0.6667, 0.8333, 0.3795], ["Ga", 0.5, 0.0, 0.3795], ["Ga", 0.6667, 0.3333, 0.3795], ["Ga", 0.8333, 0.6667, 0.3795], ["Ga", 0.8333, 0.1667, 0.3795], ["N", 0.1667, 0.6667, 0.3657], ["N", 0.3333, 1.0, 0.3657], ["N", 0.1667, 0.1667, 0.3657], ["N", 0.3333, 0.5, 0.3657], ["N", 0.5, 0.8333, 0.3657], ["N", 0.5, 0.3333, 0.3657], ["N", 0.6667, 0.6667, 0.3657], ["N", 0.8333, 1.0, 0.3657], ["N", 0.6667, 0.1667, 0.3657], ["N", 0.8333, 0.5, 0.3657], ["N", 0.0, 0.8333, 0.3657], ["N", 1.0, 0.3333, 0.3657], ["H", 0.3333, 1.0, 0.3438], ["H", 0.1667, 0.1667, 0.3438], ["H", 0.3333, 0.5, 0.3438], ["H", 0.5, 0.8333, 0.3438], ["H", 0.6667, 0.6667, 0.3438], ["H", 0.6667, 0.1667, 0.3438], ["H", 0.8333, 0.5, 0.3438], ["H", 0.0, 0.8333, 0.3438], ["H", 1.0, 0.3333, 0.3438], ["Ga", 0.0064, 0.5063, 0.9998], ["Ga", 0.1717, 0.8372, 0.9996], ["Ga", 0.0125, 0.0076, 0.0003], ["Ga", 0.173, 0.3437, 0.0004], ["Ga", 0.3419, 0.6789, 0.0003], ["Ga", 0.3453, 0.1771, 0.9965], ["Ga", 0.5034, 0.507, 0.0007], ["Ga", 0.6749, 0.841, 0.0016], ["Ga", 0.5109, 0.0085, 0.0006], ["Ga", 0.6755, 0.3416, 0.9991], ["Ga", 0.8425, 0.6749, 0.0015], ["Ga", 0.8397, 0.1763, 0.0001], ["N", 0.1726, 0.6724, 0.0139], ["N", 0.3401, 0.0078, 0.0116], ["N", 0.1792, 0.1775, 0.0129], ["N", 0.3389, 0.5105, 0.0141], ["N", 0.5079, 0.8413, 0.0148], ["N", 0.5072, 0.3401, 0.0128], ["N", 0.6725, 0.6723, 0.0143], ["N", 0.8442, 0.0095, 0.013], ["N", 0.6731, 0.1756, 0.0144], ["N", 0.8394, 0.5063, 0.0139], ["N", 0.0092, 0.8409, 0.0147], ["N", 0.0065, 0.3404, 0.0144], ["Ga", 0.1672, 0.6671, 0.0556], ["Ga", 0.3341, 0.0016, 0.0547], ["Ga", 0.1693, 0.1685, 0.055], ["Ga", 0.3339, 0.5014, 0.0557], ["Ga", 0.5006, 0.834, 0.0561], ["Ga", 0.5008, 0.3335, 0.055], ["Ga", 0.6672, 0.667, 0.0559], ["Ga", 0.8353, 0.0018, 0.0554], ["Ga", 0.6677, 0.1682, 0.0558], ["Ga", 0.8339, 0.5002, 0.0556], ["Ga", 0.0014, 0.8343, 0.056], ["Ga", 0.0009, 0.3344, 0.0558], ["N", 0.0, 0.5, 0.0695], ["N", 0.1667, 0.8333, 0.0695], ["N", 0.0, 0.0, 0.0695], ["N", 0.1667, 0.3333, 0.0695], ["N", 0.3333, 0.6667, 0.0695], ["N", 0.3333, 0.1667, 0.0695], ["N", 0.5, 0.5, 0.0695], ["N", 0.6667, 0.8333, 0.0695], ["N", 0.5, 0.0, 0.0695], ["N", 0.6667, 0.3333, 0.0695], ["N", 0.8333, 0.6667, 0.0695], ["N", 0.8333, 0.1667, 0.0695], ["Ga", 0.0, 0.5, 0.1116], ["Ga", 0.1667, 0.8333, 0.1116], ["Ga", 0.0, 0.0, 0.1116], ["Ga", 0.1667, 0.3333, 0.1116], ["Ga", 0.3333, 0.6667, 0.1116], ["Ga", 0.3333, 0.1667, 0.1116], ["Ga", 0.5, 0.5, 0.1116], ["Ga", 0.6667, 0.8333, 0.1116], ["Ga", 0.5, 0.0, 0.1116], ["Ga", 0.6667, 0.3333, 0.1116], ["Ga", 0.8333, 0.6667, 0.1116], ["Ga", 0.8333, 0.1667, 0.1116], ["N", 0.1667, 0.6667, 0.1253], ["N", 0.3333, 1.0, 0.1253], ["N", 0.1667, 0.1667, 0.1253], ["N", 0.3333, 0.5, 0.1253], ["N", 0.5, 0.8333, 0.1253], ["N", 0.5, 0.3333, 0.1253], ["N", 0.6667, 0.6667, 0.1253], ["N", 0.8333, 1.0, 0.1253], ["N", 0.6667, 0.1667, 0.1253], ["N", 0.8333, 0.5, 0.1253], ["N", 0.0, 0.8333, 0.1253], ["N", 1.0, 0.3333, 0.1253], ["Ga", 0.1667, 0.6667, 0.1673], ["Ga", 0.3333, 1.0, 0.1673], ["Ga", 0.1667, 0.1667, 0.1673], ["Ga", 0.3333, 0.5, 0.1673], ["Ga", 0.5, 0.8333, 0.1673], ["Ga", 0.5, 0.3333, 0.1673], ["Ga", 0.6667, 0.6667, 0.1673], ["Ga", 0.8333, 1.0, 0.1673], ["Ga", 0.6667, 0.1667, 0.1673], ["Ga", 0.8333, 0.5, 0.1673], ["Ga", 0.0, 0.8333, 0.1673], ["Ga", 1.0, 0.3333, 0.1673], ["N", 0.0, 0.5, 0.1811], ["N", 0.1667, 0.8333, 0.1811], ["N", 0.0, 0.0, 0.1811], ["N", 0.1667, 0.3333, 0.1811], ["N", 0.3333, 0.6667, 0.1811], ["N", 0.3333, 0.1667, 0.1811], ["N", 0.5, 0.5, 0.1811], ["N", 0.6667, 0.8333, 0.1811], ["N", 0.5, 0.0, 0.1811], ["N", 0.6667, 0.3333, 0.1811], ["N", 0.8333, 0.6667, 0.1811], ["N", 0.8333, 0.1667, 0.1811], ["Ga", 0.0, 0.5, 0.2231], ["Ga", 0.1667, 0.8333, 0.2231], ["Ga", 0.0, 0.0, 0.2231], ["Ga", 0.1667, 0.3333, 0.2231], ["Ga", 0.3333, 0.6667, 0.2231], ["Ga", 0.3333, 0.1667, 0.2231], ["Ga", 0.5, 0.5, 0.2231], ["Ga", 0.6667, 0.8333, 0.2231], ["Ga", 0.5, 0.0, 0.2231], ["Ga", 0.6667, 0.3333, 0.2231], ["Ga", 0.8333, 0.6667, 0.2231], ["Ga", 0.8333, 0.1667, 0.2231], ["N", 0.1667, 0.6667, 0.2369], ["N", 0.3333, 1.0, 0.2369], ["N", 0.1667, 0.1667, 0.2369], ["N", 0.3333, 0.5, 0.2369], ["N", 0.5, 0.8333, 0.2369], ["N", 0.5, 0.3333, 0.2369], ["N", 0.6667, 0.6667, 0.2369], ["N", 0.8333, 1.0, 0.2369], ["N", 0.6667, 0.1667, 0.2369], ["N", 0.8333, 0.5, 0.2369], ["N", 0.0, 0.8333, 0.2369], ["N", 1.0, 0.3333, 0.2369], ["H", 0.3333, 1.0, 0.2588], ["H", 0.1667, 0.1667, 0.2588], ["H", 0.3333, 0.5, 0.2588], ["H", 0.5, 0.8333, 0.2588], ["H", 0.6667, 0.6667, 0.2588], ["H", 0.6667, 0.1667, 0.2588], ["H", 0.8333, 0.5, 0.2588], ["H", 0.0, 0.8333, 0.2588], ["H", 1.0, 0.3333, 0.2588], ["O", 0.3191, 0.1789, 0.6412], ["Ta", 0.0025, 0.3362, 0.6684], ["O", 0.749, 0.439, 0.8592], ["O", 0.6577, 0.7381, 0.7561], ["O", 0.7775, 0.3423, 0.7417], ["O", 0.6777, 0.8434, 0.9619], ["O", 0.1668, 0.699, 0.825], ["O", 0.0197, 0.4739, 0.6418], ["O", 0.2748, 0.2462, 0.6947], ["O", 0.3056, 0.0487, 0.738], ["O", 0.4544, 0.8047, 0.7547], ["O", 0.9547, 0.6355, 0.7767], ["O", 0.6519, 0.5307, 0.7984], ["In", 0.1842, 0.1969, 0.9379], ["O", 0.7964, 0.6312, 0.7349], ["Ta", 0.8669, 0.3561, 0.9367], ["O", 0.3816, 0.8413, 0.8533], ["O", 0.9953, 0.9965, 0.6411], ["Ta", 0.1673, 0.08, 0.7252], ["O", 0.9973, 0.1963, 0.8052], ["O", 0.631, 0.4796, 0.9121], ["Ta", 0.5815, 0.9047, 0.9355], ["O", 0.1759, 0.4697, 0.844], ["O", 0.1657, 0.8147, 0.96], ["Ta", 0.158, 0.1526, 0.6624], ["Ta", 0.3631, 0.9046, 0.7393], ["In", 0.4994, 0.6574, 0.6606], ["O", 0.6758, 0.6102, 0.8586], ["O", 0.5139, 0.0148, 0.6405], ["O", 0.4618, 0.1954, 0.8936], ["O", 0.1699, 0.0109, 0.8443], ["In", 0.3412, 0.5288, 0.9359], ["In", 0.9222, 0.5414, 0.7312], ["O", 0.6816, 0.0418, 0.6907], ["In", 0.1963, 0.4207, 0.7351], ["O", 0.8447, 0.2138, 0.9619], ["O", 0.8265, 0.2108, 0.8557], ["Ta", 0.1076, 0.6193, 0.7874], ["O", 0.1488, 0.4597, 0.6929], ["In", 0.8108, 0.9779, 0.6685], ["O", 0.5162, 0.7316, 0.8148], ["Ta", 0.3381, 0.6733, 0.8351], ["O", 0.8842, 0.8884, 0.7994], ["In", 0.1999, 0.8566, 0.8583], ["O", 0.9775, 0.4386, 0.8075], ["O", 0.5501, 0.0622, 0.7432], ["O", 0.8122, 0.9406, 0.8638], ["In", 0.9502, 0.0609, 0.7715], ["O", 0.4976, 0.5158, 0.9613], ["Ta", 0.9919, 0.3136, 0.8318], ["O", 0.7188, 0.0132, 0.9089], ["Ta", 0.4755, 0.6761, 0.7743], ["O", 0.5912, 0.5106, 0.6955], ["O", 0.1856, 0.3573, 0.9611], ["Ta", 0.7255, 0.1701, 0.727], ["O", 0.2083, 0.5843, 0.913], ["O", 0.8099, 0.66, 0.6419], ["O", 0.6884, 0.3483, 0.9589], ["O", 0.9967, 0.1613, 0.6836], ["In", 0.9668, 0.7777, 0.6692], ["O", 0.8304, 0.7536, 0.907], ["O", 0.9643, 0.7306, 0.858], ["O", 0.0169, 0.6504, 0.6944], ["Ta", 0.8299, 0.6009, 0.8836], ["In", 0.2809, 0.3824, 0.8679], ["O", 0.904, 0.5263, 0.9094], ["In", 0.8124, 0.7019, 0.7778], ["O", 0.5516, 0.1996, 0.6902], ["O", 0.3578, 0.7095, 0.9603], ["O", 0.1378, 0.2988, 0.6411], ["O", 0.6904, 0.2561, 0.9123], ["In", 0.5052, 0.3422, 0.6687], ["O", 0.8537, 0.7011, 0.9627], ["Ta", 0.5411, 0.2967, 0.9264], ["O", 0.5663, 0.2514, 0.8293], ["In", 0.1953, 0.6864, 0.6715], ["O", 0.3784, 0.207, 0.9551], ["O", 0.1415, 0.8035, 0.6433], ["O", 0.9498, 0.2843, 0.9099], ["O", 0.6543, 0.3154, 0.6408], ["Ta", 0.2404, 0.7493, 0.9287], ["In", 0.6769, 0.659, 0.9403], ["O", 0.4163, 0.8757, 0.9144], ["O", 0.827, 0.173, 0.6414], ["O", 0.0881, 0.5139, 0.7507], ["In", 0.6258, 0.7541, 0.8737], ["O", 0.2827, 0.6023, 0.7931], ["In", 0.0102, 0.8472, 0.9348], ["O", 0.5453, 0.7176, 0.9163], ["O", 0.1412, 0.2184, 0.7459], ["O", 0.4752, 0.479, 0.6411], ["O", 0.4117, 0.387, 0.8372], ["O", 0.5289, 0.7169, 0.7019], ["Ta", 0.5954, 0.4348, 0.8326], ["O", 0.0677, 0.0157, 0.9623], ["O", 0.814, 0.8173, 0.6923], ["O", 0.6588, 0.8369, 0.6408], ["Ta", 0.9089, 0.1188, 0.8891], ["O", 0.8416, 0.3012, 0.6896], ["O", 0.9983, 0.503, 0.9605], ["Ta", 0.6467, 0.156, 0.6628], ["O", 0.3298, 0.664, 0.643], ["O", 0.1122, 0.9866, 0.6878], ["In", 0.9629, 0.9173, 0.8408], ["O", 0.0098, 0.9465, 0.744], ["O", 0.5521, 0.0119, 0.9623], ["In", 0.6415, 0.2202, 0.8675], ["O", 0.147, 0.8203, 0.9045], ["O", 0.0626, 0.2193, 0.8621], ["O", 0.3165, 0.3591, 0.9098], ["O", 0.018, 0.0642, 0.9095], ["O", 0.3921, 0.5138, 0.7521], ["O", 0.8341, 0.114, 0.7456], ["Ta", 0.6689, 0.677, 0.7153], ["O", 0.3194, 0.8278, 0.7037], ["O", 0.4125, 0.6157, 0.8659], ["O", 0.2243, 0.7985, 0.7663]]}, "structure_after_r2scan": {"lattice_angstrom": [[9.567, 5.524, 0.0], [-9.567, 5.524, 0.0], [0.0, 0.0, 46.564]], "sites_fractional": [["Ga", 0.9977, 0.4965, 0.6027], ["Ga", 0.159, 0.8271, 0.6048], ["Ga", 0.9946, 0.9945, 0.6015], ["Ga", 0.1621, 0.3298, 0.6019], ["Ga", 0.3269, 0.6643, 0.6033], ["Ga", 0.3306, 0.1645, 0.6019], ["Ga", 0.496, 0.4962, 0.6021], ["Ga", 0.6632, 0.8308, 0.6017], ["Ga", 0.4953, 0.9958, 0.601], ["Ga", 0.6654, 0.3322, 0.6013], ["Ga", 0.8277, 0.6631, 0.6039], ["Ga", 0.8297, 0.1651, 0.601], ["N", 0.1626, 0.6641, 0.5892], ["N", 0.3266, 0.9955, 0.5897], ["N", 0.1633, 0.1634, 0.5886], ["N", 0.3283, 0.4976, 0.5893], ["N", 0.4945, 0.8289, 0.5886], ["N", 0.497, 0.3305, 0.5886], ["N", 0.6613, 0.6633, 0.5885], ["N", 0.8299, 0.9982, 0.5886], ["N", 0.6631, 0.1639, 0.5878], ["N", 0.8326, 0.4979, 0.5891], ["N", 0.9961, 0.8296, 0.5889], ["N", 0.997, 0.3303, 0.5882], ["Ga", 0.1663, 0.6667, 0.5473], ["Ga", 0.3316, 0.9989, 0.5472], ["Ga", 0.1662, 0.1663, 0.5467], ["Ga", 0.3328, 0.5002, 0.5471], ["Ga", 0.4991, 0.8323, 0.5468], ["Ga", 0.4997, 0.3332, 0.5466], ["Ga", 0.6665, 0.6662, 0.5469], ["Ga", 0.833, 0.9997, 0.5466], ["Ga", 0.6663, 0.1665, 0.5463], ["Ga", 0.8339, 0.5004, 0.5471], ["Ga", 0.9997, 0.8323, 0.5472], ["Ga", 0.9998, 0.3334, 0.5465], ["N", 0.0, 0.5, 0.533], ["N", 0.1667, 0.8333, 0.533], ["N", 0.0, 0.0, 0.533], ["N", 0.1667, 0.3333, 0.533], ["N", 0.3333, 0.6667, 0.533], ["N", 0.3333, 0.1667, 0.533], ["N", 0.5, 0.5, 0.533], ["N", 0.6667, 0.8333, 0.533], ["N", 0.5, 0.0, 0.533], ["N", 0.6667, 0.3333, 0.533], ["N", 0.8333, 0.6667, 0.533], ["N", 0.8333, 0.1667, 0.533], ["Ga", 0.0, 0.5, 0.491], ["Ga", 0.1667, 0.8333, 0.491], ["Ga", 0.0, 0.0, 0.491], ["Ga", 0.1667, 0.3333, 0.491], ["Ga", 0.3333, 0.6667, 0.491], ["Ga", 0.3333, 0.1667, 0.491], ["Ga", 0.5, 0.5, 0.491], ["Ga", 0.6667, 0.8333, 0.491], ["Ga", 0.5, 0.0, 0.491], ["Ga", 0.6667, 0.3333, 0.491], ["Ga", 0.8333, 0.6667, 0.491], ["Ga", 0.8333, 0.1667, 0.491], ["N", 0.1667, 0.6667, 0.4773], ["N", 0.3333, 1.0, 0.4773], ["N", 0.1667, 0.1667, 0.4773], ["N", 0.3333, 0.5, 0.4773], ["N", 0.5, 0.8333, 0.4773], ["N", 0.5, 0.3333, 0.4773], ["N", 0.6667, 0.6667, 0.4773], ["N", 0.8333, 1.0, 0.4773], ["N", 0.6667, 0.1667, 0.4773], ["N", 0.8333, 0.5, 0.4773], ["N", 0.0, 0.8333, 0.4773], ["N", 1.0, 0.3333, 0.4773], ["Ga", 0.1667, 0.6667, 0.4352], ["Ga", 0.3333, 1.0, 0.4352], ["Ga", 0.1667, 0.1667, 0.4352], ["Ga", 0.3333, 0.5, 0.4352], ["Ga", 0.5, 0.8333, 0.4352], ["Ga", 0.5, 0.3333, 0.4352], ["Ga", 0.6667, 0.6667, 0.4352], ["Ga", 0.8333, 1.0, 0.4352], ["Ga", 0.6667, 0.1667, 0.4352], ["Ga", 0.8333, 0.5, 0.4352], ["Ga", 0.0, 0.8333, 0.4352], ["Ga", 1.0, 0.3333, 0.4352], ["N", 0.0, 0.5, 0.4215], ["N", 0.1667, 0.8333, 0.4215], ["N", 0.0, 0.0, 0.4215], ["N", 0.1667, 0.3333, 0.4215], ["N", 0.3333, 0.6667, 0.4215], ["N", 0.3333, 0.1667, 0.4215], ["N", 0.5, 0.5, 0.4215], ["N", 0.6667, 0.8333, 0.4215], ["N", 0.5, 0.0, 0.4215], ["N", 0.6667, 0.3333, 0.4215], ["N", 0.8333, 0.6667, 0.4215], ["N", 0.8333, 0.1667, 0.4215], ["Ga", 0.0, 0.5, 0.3795], ["Ga", 0.1667, 0.8333, 0.3795], ["Ga", 0.0, 0.0, 0.3795], ["Ga", 0.1667, 0.3333, 0.3795], ["Ga", 0.3333, 0.6667, 0.3795], ["Ga", 0.3333, 0.1667, 0.3795], ["Ga", 0.5, 0.5, 0.3795], ["Ga", 0.6667, 0.8333, 0.3795], ["Ga", 0.5, 0.0, 0.3795], ["Ga", 0.6667, 0.3333, 0.3795], ["Ga", 0.8333, 0.6667, 0.3795], ["Ga", 0.8333, 0.1667, 0.3795], ["N", 0.1667, 0.6667, 0.3657], ["N", 0.3333, 1.0, 0.3657], ["N", 0.1667, 0.1667, 0.3657], ["N", 0.3333, 0.5, 0.3657], ["N", 0.5, 0.8333, 0.3657], ["N", 0.5, 0.3333, 0.3657], ["N", 0.6667, 0.6667, 0.3657], ["N", 0.8333, 1.0, 0.3657], ["N", 0.6667, 0.1667, 0.3657], ["N", 0.8333, 0.5, 0.3657], ["N", 0.0, 0.8333, 0.3657], ["N", 1.0, 0.3333, 0.3657], ["H", 0.3333, 1.0, 0.3438], ["H", 0.1667, 0.1667, 0.3438], ["H", 0.3333, 0.5, 0.3438], ["H", 0.5, 0.8333, 0.3438], ["H", 0.6667, 0.6667, 0.3438], ["H", 0.6667, 0.1667, 0.3438], ["H", 0.8333, 0.5, 0.3438], ["H", 0.0, 0.8333, 0.3438], ["H", 1.0, 0.3333, 0.3438], ["Ga", 0.0031, 0.5017, 0.9995], ["Ga", 0.1677, 0.8327, 0.9996], ["Ga", 0.0094, 0.0024, 0.0009], ["Ga", 0.1698, 0.3387, 0.0006], ["Ga", 0.3386, 0.6743, 0.0001], ["Ga", 0.3416, 0.172, 0.9972], ["Ga", 0.4991, 0.502, 0.0008], ["Ga", 0.6708, 0.8359, 0.0015], ["Ga", 0.5071, 0.004, 0.0009], ["Ga", 0.6722, 0.3374, 0.9994], ["Ga", 0.8389, 0.6708, 0.0013], ["Ga", 0.8369, 0.172, 0.0006], ["N", 0.1696, 0.668, 0.0137], ["N", 0.3365, 0.0029, 0.0119], ["N", 0.1761, 0.1729, 0.0132], ["N", 0.3355, 0.5064, 0.0141], ["N", 0.5046, 0.837, 0.0148], ["N", 0.5044, 0.3361, 0.013], ["N", 0.669, 0.6678, 0.0142], ["N", 0.8406, 0.0045, 0.013], ["N", 0.6699, 0.1713, 0.0145], ["N", 0.8371, 0.5027, 0.0138], ["N", 0.0055, 0.8356, 0.0149], ["N", 0.0037, 0.3368, 0.0144], ["Ga", 0.1668, 0.6664, 0.0555], ["Ga", 0.3335, 0.0007, 0.0548], ["Ga", 0.1688, 0.168, 0.0553], ["Ga", 0.3334, 0.5011, 0.0558], ["Ga", 0.5001, 0.8335, 0.0561], ["Ga", 0.5005, 0.3332, 0.0552], ["Ga", 0.6668, 0.6665, 0.0559], ["Ga", 0.8346, 0.001, 0.0555], ["Ga", 0.6671, 0.1676, 0.0559], ["Ga", 0.8338, 0.5, 0.0555], ["Ga", 0.0009, 0.8334, 0.0561], ["Ga", 0.0007, 0.3342, 0.0558], ["N", 0.0, 0.5, 0.0695], ["N", 0.1667, 0.8333, 0.0695], ["N", 0.0, 0.0, 0.0695], ["N", 0.1667, 0.3333, 0.0695], ["N", 0.3333, 0.6667, 0.0695], ["N", 0.3333, 0.1667, 0.0695], ["N", 0.5, 0.5, 0.0695], ["N", 0.6667, 0.8333, 0.0695], ["N", 0.5, 0.0, 0.0695], ["N", 0.6667, 0.3333, 0.0695], ["N", 0.8333, 0.6667, 0.0695], ["N", 0.8333, 0.1667, 0.0695], ["Ga", 0.0, 0.5, 0.1116], ["Ga", 0.1667, 0.8333, 0.1116], ["Ga", 0.0, 0.0, 0.1116], ["Ga", 0.1667, 0.3333, 0.1116], ["Ga", 0.3333, 0.6667, 0.1116], ["Ga", 0.3333, 0.1667, 0.1116], ["Ga", 0.5, 0.5, 0.1116], ["Ga", 0.6667, 0.8333, 0.1116], ["Ga", 0.5, 0.0, 0.1116], ["Ga", 0.6667, 0.3333, 0.1116], ["Ga", 0.8333, 0.6667, 0.1116], ["Ga", 0.8333, 0.1667, 0.1116], ["N", 0.1667, 0.6667, 0.1253], ["N", 0.3333, 1.0, 0.1253], ["N", 0.1667, 0.1667, 0.1253], ["N", 0.3333, 0.5, 0.1253], ["N", 0.5, 0.8333, 0.1253], ["N", 0.5, 0.3333, 0.1253], ["N", 0.6667, 0.6667, 0.1253], ["N", 0.8333, 1.0, 0.1253], ["N", 0.6667, 0.1667, 0.1253], ["N", 0.8333, 0.5, 0.1253], ["N", 0.0, 0.8333, 0.1253], ["N", 1.0, 0.3333, 0.1253], ["Ga", 0.1667, 0.6667, 0.1673], ["Ga", 0.3333, 1.0, 0.1673], ["Ga", 0.1667, 0.1667, 0.1673], ["Ga", 0.3333, 0.5, 0.1673], ["Ga", 0.5, 0.8333, 0.1673], ["Ga", 0.5, 0.3333, 0.1673], ["Ga", 0.6667, 0.6667, 0.1673], ["Ga", 0.8333, 1.0, 0.1673], ["Ga", 0.6667, 0.1667, 0.1673], ["Ga", 0.8333, 0.5, 0.1673], ["Ga", 0.0, 0.8333, 0.1673], ["Ga", 1.0, 0.3333, 0.1673], ["N", 0.0, 0.5, 0.1811], ["N", 0.1667, 0.8333, 0.1811], ["N", 0.0, 0.0, 0.1811], ["N", 0.1667, 0.3333, 0.1811], ["N", 0.3333, 0.6667, 0.1811], ["N", 0.3333, 0.1667, 0.1811], ["N", 0.5, 0.5, 0.1811], ["N", 0.6667, 0.8333, 0.1811], ["N", 0.5, 0.0, 0.1811], ["N", 0.6667, 0.3333, 0.1811], ["N", 0.8333, 0.6667, 0.1811], ["N", 0.8333, 0.1667, 0.1811], ["Ga", 0.0, 0.5, 0.2231], ["Ga", 0.1667, 0.8333, 0.2231], ["Ga", 0.0, 0.0, 0.2231], ["Ga", 0.1667, 0.3333, 0.2231], ["Ga", 0.3333, 0.6667, 0.2231], ["Ga", 0.3333, 0.1667, 0.2231], ["Ga", 0.5, 0.5, 0.2231], ["Ga", 0.6667, 0.8333, 0.2231], ["Ga", 0.5, 0.0, 0.2231], ["Ga", 0.6667, 0.3333, 0.2231], ["Ga", 0.8333, 0.6667, 0.2231], ["Ga", 0.8333, 0.1667, 0.2231], ["N", 0.1667, 0.6667, 0.2369], ["N", 0.3333, 1.0, 0.2369], ["N", 0.1667, 0.1667, 0.2369], ["N", 0.3333, 0.5, 0.2369], ["N", 0.5, 0.8333, 0.2369], ["N", 0.5, 0.3333, 0.2369], ["N", 0.6667, 0.6667, 0.2369], ["N", 0.8333, 1.0, 0.2369], ["N", 0.6667, 0.1667, 0.2369], ["N", 0.8333, 0.5, 0.2369], ["N", 0.0, 0.8333, 0.2369], ["N", 1.0, 0.3333, 0.2369], ["H", 0.3333, 1.0, 0.2588], ["H", 0.1667, 0.1667, 0.2588], ["H", 0.3333, 0.5, 0.2588], ["H", 0.5, 0.8333, 0.2588], ["H", 0.6667, 0.6667, 0.2588], ["H", 0.6667, 0.1667, 0.2588], ["H", 0.8333, 0.5, 0.2588], ["H", 0.0, 0.8333, 0.2588], ["H", 1.0, 0.3333, 0.2588], ["O", 0.3171, 0.1804, 0.6424], ["Ta", 0.9943, 0.3326, 0.6687], ["O", 0.7272, 0.4125, 0.8596], ["O", 0.6412, 0.7218, 0.7574], ["O", 0.7549, 0.3334, 0.7418], ["O", 0.661, 0.8279, 0.9619], ["O", 0.1394, 0.6633, 0.8266], ["O", 0.0147, 0.472, 0.6419], ["O", 0.2548, 0.2378, 0.6971], ["O", 0.2736, 0.0256, 0.7414], ["O", 0.4431, 0.8011, 0.7588], ["O", 0.9308, 0.6081, 0.7789], ["O", 0.6285, 0.5016, 0.798], ["In", 0.1707, 0.1811, 0.9384], ["O", 0.7918, 0.6277, 0.7354], ["Ta", 0.8559, 0.3422, 0.9366], ["O", 0.3551, 0.8088, 0.8543], ["O", 0.991, 0.993, 0.6418], ["Ta", 0.1445, 0.0665, 0.7268], ["O", 0.9695, 0.1588, 0.8072], ["O", 0.6164, 0.4623, 0.9127], ["Ta", 0.5566, 0.8831, 0.9361], ["O", 0.152, 0.4355, 0.8444], ["O", 0.1537, 0.8023, 0.9603], ["Ta", 0.1534, 0.1497, 0.6635], ["Ta", 0.3395, 0.8878, 0.742], ["In", 0.4947, 0.6582, 0.6614], ["O", 0.651, 0.5806, 0.8586], ["O", 0.5061, 0.0116, 0.6404], ["O", 0.448, 0.1781, 0.8947], ["O", 0.1531, 0.9907, 0.8465], ["In", 0.329, 0.5125, 0.9349], ["In", 0.9091, 0.5289, 0.7307], ["O", 0.6712, 0.0364, 0.6907], ["In", 0.1787, 0.4043, 0.735], ["O", 0.8365, 0.2035, 0.9624], ["O", 0.8043, 0.1829, 0.8573], ["Ta", 0.0818, 0.5883, 0.7885], ["O", 0.142, 0.4564, 0.6928], ["In", 0.804, 0.9718, 0.67], ["O", 0.495, 0.7062, 0.8163], ["Ta", 0.3141, 0.6419, 0.8363], ["O", 0.8665, 0.8676, 0.7998], ["In", 0.1743, 0.8276, 0.8582], ["O", 0.9546, 0.404, 0.8075], ["O", 0.5252, 0.0525, 0.7434], ["O", 0.7885, 0.9148, 0.8646], ["In", 0.9163, 0.0371, 0.7714], ["O", 0.4857, 0.5036, 0.9615], ["Ta", 0.967, 0.2815, 0.8328], ["O", 0.6966, 0.9915, 0.9095], ["Ta", 0.4568, 0.661, 0.7753], ["O", 0.5769, 0.5005, 0.6975], ["O", 0.1772, 0.3448, 0.9613], ["Ta", 0.7005, 0.1606, 0.7273], ["O", 0.1896, 0.5628, 0.9139], ["O", 0.8062, 0.6525, 0.6418], ["O", 0.6826, 0.3405, 0.9592], ["O", 0.9863, 0.1568, 0.6839], ["In", 0.9602, 0.7738, 0.6693], ["O", 0.8125, 0.732, 0.9063], ["O", 0.9418, 0.7098, 0.857], ["O", 0.005, 0.6417, 0.6941], ["Ta", 0.8104, 0.5789, 0.883], ["In", 0.2572, 0.3451, 0.8674], ["O", 0.8883, 0.5059, 0.9084], ["In", 0.7909, 0.6778, 0.7796], ["O", 0.5525, 0.1992, 0.6907], ["O", 0.3509, 0.6994, 0.9598], ["O", 0.1314, 0.2943, 0.6417], ["O", 0.6754, 0.2358, 0.9137], ["In", 0.5099, 0.3447, 0.6682], ["O", 0.844, 0.6941, 0.9624], ["Ta", 0.5294, 0.2807, 0.9274], ["O", 0.5457, 0.2227, 0.8299], ["In", 0.186, 0.6793, 0.6721], ["O", 0.3706, 0.1957, 0.9561], ["O", 0.1385, 0.8023, 0.6439], ["O", 0.9337, 0.2616, 0.9102], ["O", 0.651, 0.313, 0.6408], ["Ta", 0.218, 0.7279, 0.9291], ["In", 0.6639, 0.6452, 0.9402], ["O", 0.3936, 0.8561, 0.9146], ["O", 0.8204, 0.1723, 0.6414], ["O", 0.0646, 0.4906, 0.7508], ["In", 0.6016, 0.7259, 0.873], ["O", 0.2627, 0.5776, 0.7937], ["In", 0.995, 0.8385, 0.9337], ["O", 0.5277, 0.698, 0.916], ["O", 0.1171, 0.2035, 0.7477], ["O", 0.4752, 0.4814, 0.6417], ["O", 0.3895, 0.3573, 0.8365], ["O", 0.526, 0.7183, 0.7028], ["Ta", 0.5738, 0.4057, 0.8324], ["O", 0.0624, 0.0036, 0.9631], ["O", 0.8029, 0.8063, 0.6923], ["O", 0.6552, 0.8359, 0.6411], ["Ta", 0.885, 0.0917, 0.8907], ["O", 0.8359, 0.298, 0.6903], ["O", 0.9911, 0.4929, 0.96], ["Ta", 0.6417, 0.1507, 0.6625], ["O", 0.3252, 0.6629, 0.6435], ["O", 0.1014, 0.9809, 0.6885], ["In", 0.9476, 0.9075, 0.8412], ["O", 0.9801, 0.932, 0.7429], ["O", 0.5375, 0.9992, 0.9622], ["In", 0.6209, 0.1942, 0.8687], ["O", 0.1251, 0.7972, 0.9044], ["O", 0.0379, 0.184, 0.8627], ["O", 0.2987, 0.3366, 0.9097], ["O", 0.9956, 0.037, 0.9113], ["O", 0.3761, 0.5072, 0.7506], ["O", 0.8056, 0.1004, 0.7463], ["Ta", 0.6595, 0.6691, 0.7165], ["O", 0.3012, 0.8113, 0.7065], ["O", 0.3873, 0.5821, 0.8666], ["O", 0.2005, 0.772, 0.7681]]}, "definitions": "The barrier for holes is the channel's valence edge less the insulator's, and that for electrons is the insulator's conduction edge less the channel's. By our own rule, the glass's valence edge passes over one filled level for every 20 anions, which in oxides usually puts it 0.2 to 0.7 eV under the highest, and with nitrogen can put it further. Its conduction edge passes over up to as many empty levels that are spread over fewer than ten atoms.", "run_times": ["r²SCAN and HSE06 on the channel's crystal (4 atoms): 11 s on 16 vCPUs (Intel Xeon).", "melt, quench and vibrations of the glass with PET-MAD, 6 runs (108 atoms): 1,815 to 2,124 s each on 4 vCPUs (AMD EPYC).", "r²SCAN relaxation of the glass in the DFT code, 6 runs (108 atoms): 241 to 476 s each on 16 vCPUs (AMD EPYC).", "levels of the glass in the DFT code, once with HSE06 and twice with dielectric-dependent PBE0, 6 runs (108 atoms): 308 to 527 s each on 16 vCPUs (AMD EPYC, Intel Xeon).", "melt and quench of the insulator on the channel with PET-MAD, 10 runs (285 atoms): 1,039 to 3,995 s each on 16 vCPUs (AMD EPYC).", "r²SCAN relaxation of the stack in the DFT code, 10 runs (375 atoms): 354 to 911 s each on 16 vCPUs (AMD EPYC, Intel Xeon)."]}